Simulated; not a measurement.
{"formula": "Ga2O3", "crystal": "β-Ga2O3", "space_group": "C2/m", "property": "how much a point defect lowers the lattice thermal conductivity", "of": {"defect": "La on Ga's site", "site": "4i (0.3412, 0, 0.1853)", "charge": 0, "unpaired_electrons": 0, "guest's_distance_from_that_site_in_r²SCAN_Å": 0.3, "masses_amu": {"La": 138.9, "Ga": 69.7}, "1e20_per_cm3_as_percent_of_the_atoms": 0.11}, "series": ["Defects on Ga's site in β-Ga2O3, at a charge of 0, as scatterers of heat", "La on Ga's site in β-Ga2O3, at each charge, as a scatterer of heat", "La on Ga's site in different crystals, at a charge of 0, as a scatterer of heat"], "method": {"programs": "VASP 6.6.1 for the forces, phono3py 4.13 for three-phonon scattering and the Boltzmann equation, FourPhonon 1.3 for four-phonon scattering, and our own scripts for the sum over the three lowest branches, isotope scattering (by Tamura's formula), relaxations, force constants and T-matrix", "steps": ["The defect's spin and starting structure were taken from a separate search of ours in VASP, among several structures.", "It was relaxed in r²SCAN in supercells of 90 and 160 sites, and from r²SCAN's structure in HSE06 and in PBEsol in 90, each at that method's own lattice constants. Its distances and stretching constants are given for the large supercell in r²SCAN, and for the small one in the other two.", "In each of those, force constants were calculated for the guest and its first neighbours, and for any far-moved or spin-bearing atoms and their neighbours, by moves of ±0.02 Å, with symmetry used for equivalent atoms. In r²SCAN's small supercell that was done for the nearest 17 atoms, out to about the second neighbours, and every method takes the outer ones' part from there. HSE06 and PBEsol take the change from the small supercell to the large one from r²SCAN. Further out, to about 9 Å, the change in the force constants comes from the defect's strain and the pure crystal's third-order constants.", "Each phonon's rate of scattering is the T-matrix's, which holds to all orders for one defect in an endless crystal (after Mingo and others, 2010). It's averaged over the defect's orientations, multiplied by the concentration, and added to the phonon's other rates. A rate that is given for a frequency is a weighted mean over the phonons within about 12% of it, each scaled to it as the fourth power (or within about 20% and as the square, for the pure crystal's). So near a sharp resonance it can be far from the rate at that very frequency. Mass and bonds interfere, so their separate parts don't add up to the whole. A resonance here is a frequency at which one scattering channel's phase shift rises through an odd multiple of π/2, where that channel scatters as strongly as it can. It may be sharp or very broad, and is counted only if the shift goes on by at least 0.1π before it falls back. The shifts are found with the crystal's spectrum smoothed over about 0.2% of its highest frequency, so a resonance that needs a sharper feature of that spectrum, such as a flat band's edge, isn't counted. In 200 tests on coarser grids of frequencies and wavevectors, 96% gave the same result within 3%. In the others the lowest resonance moved by up to 60%, or was found on only one grid.", "The pure crystal was relaxed in each method, at 0 K and with no thermal expansion. HSE06's was relaxed in r²SCAN with the hybrid's change in the forces and stress added, as found in a supercell of 90 atoms.", "Its harmonic force constants come from moving each atom by ±0.02 Å, in r²SCAN in a supercell of 160 atoms. HSE06's and PBEsol's are those, plus the method's own difference from r²SCAN in 90 atoms. Each supercell has one k-point, away from Γ, and a cutoff of 420 eV. The dipoles' long-range part has VASP's Born charges in PBEsol, and the electronic permittivity in r²SCAN from our DFT code. It's multiplied by 1.05 in HSE06 and 0.91 in PBEsol, as fitted to their distant force constants.", "Its third- and fourth-order constants were fitted to the forces in small, randomly shaken supercells, in r²SCAN and in PBEsol. HSE06 has no fit of its own. It takes r²SCAN's, with the third order multiplied by 0.99, the ratio of the two methods' cubic forces in one shaken supercell.", "The conductivity is the lattice's alone, with three-phonon, four-phonon and natural isotope scattering, and is a mean over directions unless one is named. Relaxation times were summed over a mesh of 2,990 wavevectors, except in the three lowest branches, which our own script summed over 6,000 distinct ones that crowd towards Γ. There the three- and four-phonon rates are interpolated, with the three-phonon ones near Γ calculated on meshes two and four times as fine. For longer waves than were calculated, both are taken to fall as the square of the frequency. What the full solution of the Boltzmann equation adds to the relaxation times' result was taken from a mesh of 126 wavevectors, and the tunnelling between branches was added."], "known_error": "This method missed our pass mark against measurements at 300 K. For 11 impurities that give few free carriers, r²SCAN's added thermal resistivity is typically off by a factor of 1.6, either way, where the mark was 1.5. The worst three are off by 2.5 to 3, and the conductivity itself typically by 22%. Of 21 pairs of their samples that differ clearly, 15 are in the right order. A twelfth impurity gave no result. No oxide is in that check. The change in the force constants is cut off beyond the nearest atoms, in every method alike. Against r²SCAN's own forces for a frozen sound wave, on ten dopants, that put the bonds' part of the scattering off by about 10% in the middle of the acoustic band, and by a typical factor of 1.5 (2.7 at worst) at the lowest frequencies tested, either way. Against published calculations of 12 defects, r²SCAN's added resistivity is within 40% for nine. For three shallow dopants it's about two to four times smaller than theirs, which we haven't explained."}, "results": {"r²SCAN": {"mean_conductivity_at_300_K_W_per_m_K": {"pure": 19.0, "1e17 per cm³": 19.0, "1e18 per cm³": 18.9, "1e19 per cm³": 17.8, "1e20 per cm³": 13.3, "1e21 per cm³": 6.48}, "defects_per_cm3_that_lower_it_by": {"a tenth": 1.8e+19, "half": 3.3e+20}, "with_1e20_defects_per_cm3": {"fall_at_300_K_percent": 30, "added_thermal_resistivity_at_300_K_m_K_per_kW": 23, "conductivity_at_300_K_with_part_of_the_scattering_W_per_m_K": {"the change of mass alone": 17.6, "the change of the bonds alone": 14.1}, "other_conductivities_W_per_m_K": {"along a, at 300 K": {"pure": 14.1, "with_defects": 9.97}, "along b, at 300 K": {"pure": 24.5, "with_defects": 17.2}, "across a and b, at 300 K": {"pure": 18.6, "with_defects": 12.6}, "at 200 K": {"pure": 32.5, "with_defects": 19.1}, "at 400 K": {"pure": 13.6, "with_defects": 10.3}, "at 600 K": {"pure": 8.71, "with_defects": 7.23}, "with boundaries that limit free paths to 20 nm, at 300 K": {"pure": 6.17, "with_defects": 5.12}, "with boundaries that limit free paths to 100 nm, at 300 K": {"pure": 10.2, "with_defects": 7.51}, "with boundaries that limit free paths to 1000 nm, at 300 K": {"pure": 15.0, "with_defects": 10.1}}, "below_which_half_of_the_heat_is_carried_by_relaxation_times_at_300_K": {"frequency_THz": {"pure": 2.3}, "free_path_nm": {"pure": 79}}, "mean_scattering_rates_of_phonons_at_300_K_per_ns": {"1 THz": {"by_the_defects": 4.5, "by_their_mass_alone": 0.087, "by_their_bonds_alone": 1.5, "in_the_pure_crystal": 16}, "1.5 THz": {"by_the_defects": 100, "by_their_mass_alone": 0.54, "by_their_bonds_alone": 90, "in_the_pure_crystal": 36}, "2 THz": {"by_the_defects": 34, "by_their_mass_alone": 2.5, "by_their_bonds_alone": 39, "in_the_pure_crystal": 63}, "3 THz": {"by_the_defects": 110, "by_their_mass_alone": 27, "by_their_bonds_alone": 62, "in_the_pure_crystal": 130}, "4 THz": {"by_the_defects": 85, "by_their_mass_alone": 39, "by_their_bonds_alone": 90, "in_the_pure_crystal": 210}, "6 THz": {"by_the_defects": 86, "by_their_mass_alone": 20, "by_their_bonds_alone": 78, "in_the_pure_crystal": 320}}}, "lowest_resonance": {"frequency_THz": 1.4}, "the_guest's_neighbours": [{"to": "1 O", "distance_Å": 2.24, "stretching_constant_eV_per_Å2": 8.7}, {"to": "2 O", "distance_Å": 2.26, "stretching_constant_eV_per_Å2": 8.2}, {"to": "1 O", "stretching_constant_eV_per_Å2": 4.4}, {"to": "2 O", "distance_Å": 2.45, "stretching_constant_eV_per_Å2": 3.5}], "Ga's_neighbours_in_the_pure_crystal": [{"to": "3 O", "distance_Å": 1.95, "stretching_constant_eV_per_Å2": 6.1}, {"to": "1 O", "distance_Å": 2.01, "stretching_constant_eV_per_Å2": 3.3}, {"to": "2 O", "distance_Å": 2.08, "stretching_constant_eV_per_Å2": 1.2}], "principal_stiffnesses_against_moving_that_atom_alone_eV_per_Å2": {"La": [13.8, 18.4, 23.2], "Ga in the pure crystal": [13.7, 18.4, 19.8]}}, "HSE06": {"mean_conductivity_at_300_K_W_per_m_K": {"pure": 16.4, "1e17 per cm³": 16.4, "1e18 per cm³": 16.3, "1e19 per cm³": 15.5, "1e20 per cm³": 12.0, "1e21 per cm³": 6.29}, "defects_per_cm3_that_lower_it_by": {"a tenth": 2.1e+19, "half": 4.3e+20}, "with_1e20_defects_per_cm3": {"fall_at_300_K_percent": 27, "added_thermal_resistivity_at_300_K_m_K_per_kW": 23, "conductivity_at_300_K_with_part_of_the_scattering_W_per_m_K": {"the change of mass alone": 15.3, "the change of the bonds alone": 12.7}, "other_conductivities_W_per_m_K": {"along a, at 300 K": {"pure": 12.1, "with_defects": 8.99}, "along b, at 300 K": {"pure": 20.9, "with_defects": 15.4}, "across a and b, at 300 K": {"pure": 16.3, "with_defects": 11.5}, "at 200 K": {"pure": 27.7, "with_defects": 17.4}, "at 400 K": {"pure": 11.8, "with_defects": 9.26}, "at 600 K": {"pure": 7.61, "with_defects": 6.48}, "with boundaries that limit free paths to 20 nm, at 300 K": {"pure": 5.65, "with_defects": 4.77}, "with boundaries that limit free paths to 100 nm, at 300 K": {"pure": 9.04, "with_defects": 6.86}, "with boundaries that limit free paths to 1000 nm, at 300 K": {"pure": 13.1, "with_defects": 9.17}}, "below_which_half_of_the_heat_is_carried_by_relaxation_times_at_300_K": {"frequency_THz": {"pure": 2.2}, "free_path_nm": {"pure": 74}}, "mean_scattering_rates_of_phonons_at_300_K_per_ns": {"1 THz": {"by_the_defects": 1.8, "by_their_mass_alone": 0.086, "by_their_bonds_alone": 0.82, "in_the_pure_crystal": 21}, "1.5 THz": {"by_the_defects": 180, "by_their_mass_alone": 0.54, "by_their_bonds_alone": 16, "in_the_pure_crystal": 47}, "2 THz": {"by_the_defects": 37, "by_their_mass_alone": 2.6, "by_their_bonds_alone": 74, "in_the_pure_crystal": 82}, "3 THz": {"by_the_defects": 120, "by_their_mass_alone": 32, "by_their_bonds_alone": 59, "in_the_pure_crystal": 160}, "4 THz": {"by_the_defects": 91, "by_their_mass_alone": 42, "by_their_bonds_alone": 97, "in_the_pure_crystal": 280}, "6 THz": {"by_the_defects": 89, "by_their_mass_alone": 20, "by_their_bonds_alone": 79, "in_the_pure_crystal": 380}}}, "lowest_resonance": {"frequency_THz": 1.5}, "the_guest's_neighbours": [{"to": "1 O", "distance_Å": 2.23, "stretching_constant_eV_per_Å2": 9.0}, {"to": "2 O", "distance_Å": 2.25, "stretching_constant_eV_per_Å2": 8.5}, {"to": "2 O", "stretching_constant_eV_per_Å2": 4.0}, {"to": "1 O"}], "Ga's_neighbours_in_the_pure_crystal": [{"to": "2 O", "distance_Å": 1.94, "stretching_constant_eV_per_Å2": 5.8}, {"to": "1 O", "distance_Å": 1.94, "stretching_constant_eV_per_Å2": 5.4}, {"to": "1 O", "distance_Å": 2.01, "stretching_constant_eV_per_Å2": 3.1}, {"to": "2 O", "distance_Å": 2.08, "stretching_constant_eV_per_Å2": 0.8}], "principal_stiffnesses_against_moving_that_atom_alone_eV_per_Å2": {"La": [14.0, 18.4, 23.9], "Ga in the pure crystal": [13.3, 17.4, 19.4]}}, "PBEsol": {"mean_conductivity_at_300_K_W_per_m_K": {"pure": 17.2, "1e17 per cm³": 17.2, "1e18 per cm³": 17.1, "1e19 per cm³": 16.1, "1e20 per cm³": 12.1, "1e21 per cm³": 5.91}, "defects_per_cm3_that_lower_it_by": {"a tenth": 1.8e+19, "half": 3.4e+20}, "with_1e20_defects_per_cm3": {"fall_at_300_K_percent": 30, "added_thermal_resistivity_at_300_K_m_K_per_kW": 25, "conductivity_at_300_K_with_part_of_the_scattering_W_per_m_K": {"the change of mass alone": 16.0, "the change of the bonds alone": 12.8}, "other_conductivities_W_per_m_K": {"along a, at 300 K": {"pure": 12.5, "with_defects": 8.92}, "along b, at 300 K": {"pure": 22.4, "with_defects": 15.9}, "across a and b, at 300 K": {"pure": 16.8, "with_defects": 11.4}, "at 200 K": {"pure": 29.1, "with_defects": 17.3}, "at 400 K": {"pure": 12.3, "with_defects": 9.41}, "at 600 K": {"pure": 7.93, "with_defects": 6.6}, "with boundaries that limit free paths to 20 nm, at 300 K": {"pure": 5.83, "with_defects": 4.86}, "with boundaries that limit free paths to 100 nm, at 300 K": {"pure": 9.48, "with_defects": 7.03}, "with boundaries that limit free paths to 1000 nm, at 300 K": {"pure": 13.8, "with_defects": 9.34}}, "below_which_half_of_the_heat_is_carried_by_relaxation_times_at_300_K": {"frequency_THz": {"pure": 2.2}, "free_path_nm": {"pure": 72}}, "mean_scattering_rates_of_phonons_at_300_K_per_ns": {"1 THz": {"by_the_defects": 6.7, "by_their_mass_alone": 0.1, "by_their_bonds_alone": 2.3, "in_the_pure_crystal": 18}, "1.5 THz": {"by_the_defects": 78, "by_their_mass_alone": 0.64, "by_their_bonds_alone": 120, "in_the_pure_crystal": 40}, "2 THz": {"by_the_defects": 46, "by_their_mass_alone": 3.3, "by_their_bonds_alone": 40, "in_the_pure_crystal": 70}, "3 THz": {"by_the_defects": 110, "by_their_mass_alone": 35, "by_their_bonds_alone": 71, "in_the_pure_crystal": 140}, "4 THz": {"by_the_defects": 79, "by_their_mass_alone": 38, "by_their_bonds_alone": 85, "in_the_pure_crystal": 230}, "6 THz": {"by_the_defects": 84, "by_their_mass_alone": 15, "by_their_bonds_alone": 75, "in_the_pure_crystal": 350}}}, "lowest_resonance": {"frequency_THz": 1.3}, "the_guest's_neighbours": [{"to": "1 O", "distance_Å": 2.23, "stretching_constant_eV_per_Å2": 8.7}, {"to": "2 O", "distance_Å": 2.26, "stretching_constant_eV_per_Å2": 8.1}, {"to": "1 O", "stretching_constant_eV_per_Å2": 4.0}, {"to": "2 O"}], "Ga's_neighbours_in_the_pure_crystal": [{"to": "3 O", "distance_Å": 1.95, "stretching_constant_eV_per_Å2": 5.7}, {"to": "1 O", "distance_Å": 2.02, "stretching_constant_eV_per_Å2": 3.2}, {"to": "2 O", "distance_Å": 2.08, "stretching_constant_eV_per_Å2": 1.2}], "principal_stiffnesses_against_moving_that_atom_alone_eV_per_Å2": {"La": [13.4, 17.5, 22.3], "Ga in the pure crystal": [12.6, 16.7, 18.4]}}}, "structure": {"host": {"cell_in_Å": {"r²SCAN": {"a": 12.276, "b": 3.047, "c": 5.822, "β": 103.8}, "HSE06": {"a": 12.285, "b": 3.042, "c": 5.807, "β": 103.736}, "PBEsol": {"a": 12.273, "b": 3.049, "c": 5.811, "β": 103.733}}, "sites_in_r²SCAN": [["Ga", "4i", 0.0907, 0.0, 0.295], ["Ga", "4i", 0.3412, 0.0, 0.1853], ["O", "4i", 0.1647, 0.0, 0.6094], ["O", "4i", 0.1733, 0.0, 0.0629], ["O", "4i", 0.4963, 0.0, 0.7561]], "starting_structure": "a measured one from the Crystallography Open Database"}, "the_guest's_place_in_r²SCAN_as_fractions_of_the_cell": [0.354, 0.0, 0.237], "nearby_atoms_in_r²SCAN_in_Å_from_the_guest_with_x_along_a_and_y_in_the_plane_of_a_and_b": [["La", 0.0, 0.0, 0.0], ["O", 2.24, 0.0, 0.09], ["O", -0.58, -1.91, 1.07], ["O", -0.58, 1.91, 1.07], ["O", -2.15, 0.0, -1.08], ["O", 0.06, -1.71, -1.76], ["O", 0.06, 1.7, -1.76], ["O", 0.99, 0.0, 2.75], ["Ga", -0.07, 3.15, -0.3], ["Ga", -0.07, -3.15, -0.3], ["Ga", 0.04, -1.62, 2.77], ["Ga", 0.04, 1.62, 2.77], ["Ga", -1.83, -1.54, -2.4], ["Ga", -1.83, 1.54, -2.4]]}, "notes": {"on all the methods": ["These values are for this defect alone, spread at random, with no clusters or precipitates. The higher concentrations may be far more than the crystal can dissolve.", "Spin–orbit coupling is left out.", "In r²SCAN, the added resistivity at 1e20 per cm³ changes by 3.7% without the finest mesh of wavevectors, by relaxation times, and by 0.39% if the second neighbours' own force constants come from the strain alone.", "One of the pure crystal's shear moduli can be found from its long waves in two ways, which elasticity requires to agree. As speeds of sound, they differ by 8% in r²SCAN, probably from errors in the supercell's most distant force constants. ", "The pure crystal's own force constants and scattering rates were calculated once beforehand, in 1,291 core-hours, which the runs below leave out."]}, "run_times": ["r²SCAN relaxation in VASP, 3 runs (90 atoms): 656 to 2,293 s each on 16 vCPUs (AMD EPYC).", "r²SCAN force constants in VASP, 6 runs (90 atoms): 1,171 to 2,807 s each on 16 vCPUs (AMD EPYC, Intel Xeon).", "the change in the force constants, and the supercell's stability, 4 runs: 1 to 2 s each on 4 vCPUs (AMD EPYC, Intel Xeon).", "r²SCAN relaxation in VASP, 2 runs (160 atoms): 1,017 to 3,037 s each on 32 vCPUs (AMD EPYC).", "r²SCAN force constants in VASP, 8 runs (160 atoms): 2,117 to 4,302 s each on 32 vCPUs (AMD EPYC, Intel Xeon).", "the T-matrix, and the Boltzmann equation in phono3py, 3 runs: 160 to 173 s each on 16 vCPUs (AMD EPYC, Intel Xeon).", "the scattering's phase shifts, for any resonances, 3 runs: 59 to 81 s each on 16 vCPUs (AMD EPYC).", "HSE06 relaxation in VASP (90 atoms): 2,333 s on 32 vCPUs (Intel Xeon).", "HSE06 force constants in VASP, 8 runs (90 atoms): 2,658 to 4,294 s each on 32 vCPUs (AMD EPYC, Intel Xeon).", "PBEsol relaxation in VASP (90 atoms): 459 s on 16 vCPUs (Intel Xeon).", "PBEsol force constants in VASP, 2 runs (90 atoms): 612 to 3,395 s each on 16 vCPUs (AMD EPYC)."]}